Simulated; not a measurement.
{"title": "PH₃(g) → PH₂* + H*, at the two atoms of one dimer (bare Si and bare C) on Si(001)-2×1", "sort": "dissociative adsorption", "process": "epitaxy on Si from the vapour, or its doping, pretreatment or contamination", "equation": "PH₃(g) → PH₂* + H*", "surface": "Si(001)-2×1: rows of dimers, eight to a cell. It is clean. The site is the two atoms of one dimer (Si and C), which are bare. In the equation, * marks a group on the surface.", "molecules": ["phosphine"], "series": [{"series": "dissociative adsorption, as the site's atoms change (reaction: PH₃(g) → PH₂* + H*; crystal: Si; face: (001)-2×1; cover of the other sites: none; site: the two atoms of one dimer)", "what_changes": "the site's atoms", "here": "at the two atoms of one dimer (bare Si and bare C)"}, {"series": "dissociative adsorption, as the reaction changes (crystal: Si; face: (001)-2×1; cover of the other sites: none; at the two atoms of one dimer (bare Si and bare C))", "what_changes": "the reaction", "here": "PH₃(g) → PH₂* + H*"}], "method": {"slab": "The slab has 7 atomic layers, and was built at the bulk's r²SCAN+rVV10 lattice constants. Its lowest two layers are held, as is the underside's ending of H. The top's reconstruction and cover were chosen, and weren't tested against others. For this record DFT relaxed all but the 64 held atoms of the slab's 144 (Si₁₁₁CH₃₂), in a periodic cell of 15.37 by 15.37 Å at 90° (2.36 nm²) that is 25 Å high.", "dft": "Plane-wave PAW DFT in our DFT code, with a cutoff of 510 eV (around which the plane waves fade out), the single k-point (0.25, 0.25), Gaussian smearing of 0.02 eV and a dipole correction. Each gas is one molecule in a box, at the same cutoff. Structures were converged on r²SCAN+rVV10's own forces, to 0.03 eV/Å unless a doubt says otherwise, by our optimiser, in which a learned potential only chooses the next point. Each energy is then a single point with a search for lower electronic states, magnetic ones included. The values in HSE06-D3(BJ), rev-vdW-DF2 and RPBE are such single points on r²SCAN+rVV10's structures, and not those methods' own minima or saddles. RPBE has no dispersion term, so can put a state that dispersion binds, as it does a large adsorbed molecule, far too high.", "search": "Paths were searched with the potential PET-MAD (PET-MAD-S 1.6, learned from r²SCAN without spin), with D3(BJ) added. From 2 choices of reacting atoms it relaxed 303 poses with the bonds half made, tried to climb from 30 of them to saddles, and drove the bonds from 30 other starts, and found 38 paths, repeats included. The choices were of these sorts: PH₂ goes to the Si atom and H to the C atom; PH₂ goes to the C atom and H to the Si atom. Some of those tries were on this slab with its other bare atoms of group IV capped by H, since the potential can let them catch the fragments. A saddle from there was only a first guess on the bare slab. 6 of the lowest paths were then tried in DFT. The record gives one that runs downhill from the gas if there is one, and otherwise the lowest, preferring those without side reactions. Each saddle has a negative curvature in DFT, and was followed down on both sides. A lower path, or another reaction altogether, may exist. Any barrier between the gas and the path's start wasn't searched for in DFT.", "zero_point_terms": "They are harmonic, from the vibrations of 10 atoms at and around the reacting bonds, with all the others held. Each is for r²SCAN+rVV10's own states, and needn't suit a method whose value is between others. ", "warnings": "The optimiser's points go through the program's interface for dynamics, which can warn of a trajectory's energy whenever the search jumps to an unrelated structure. A real change of electronic state at a given structure shows against its single point, and is then listed as a doubt."}, "known_errors": ["This sort of step missed our check against measurements. Against 3 measured activation energies of hydrides' and HCl's sticking on Si(001) and Ge(001), with zero-point terms added and the lowest of our mechanisms for each, r²SCAN+rVV10 was off by 0.33 eV on average (98% of their mean size), and too low in each. On the same structures the error was 0.26 eV (77%) in HSE06-D3(BJ), 0.21 eV (62%) in rev-vdW-DF2, 0.19 eV (57%) in RPBE. An apparent activation energy of sticking is only a rough measure of the saddle's energy from the gas.", "In 94 random steps of this kind, a second search with two to four times the tries found a path more than 0.1 eV lower, or one with no barrier, in 6, where barriers averaged 1.0 eV. Six slower ones hadn't ended, and neither search can find a mechanism that wasn't among its routes.", "On our structures, mostly of non-metals, VASP's single points repeated 133 of r²SCAN+rVV10's barriers to 0.008 eV on average (1% of their mean size), and 159 reaction energies to 0.012 eV (1%). A finer k-mesh moved such values by under 0.01 eV on average (under 1%), and by 0.17 eV at most.", "Energies are electronic ones, extrapolated to no smearing, with no zero-point, thermal or entropy terms and no spin–orbit coupling. They hold for this slab and coverage, and the slab's size wasn't varied for this case."], "doubts": ["Some of these results are doubtful; see the notes after them."], "reacting_bonds": {"site_and_mechanism": "PH₂ goes to the Si atom and H to the C atom", "bonds_to_form": ["P145–Si11", "H146–C12"], "bonds_to_break": ["P145–H146"]}, "outcome": "One saddle was found on the path.", "values": [{"quantity": "barrier", "definition": "The energy of the saddle less that of the adsorbed complex. The path itself starts 0.29 eV above the latter, and no barrier between those two was calculated.", "eV": {"r²SCAN+rVV10": 1.01, "HSE06-D3(BJ)": 1.02, "rev-vdW-DF2": 0.96, "RPBE": 0.96}, "agreement": "The slab's 3 methods with dispersion span 0.06 eV, or 6% of r²SCAN+rVV10's value.", "zero_point_term_to_add_eV": {"r²SCAN+rVV10": -0.08}}, {"quantity": "saddle's energy from the gas", "definition": "The energy of the saddle less that of the reactants apart. It's negative where the saddle lies below the gas's level.", "eV": {"r²SCAN+rVV10": -0.28, "HSE06-D3(BJ)": -0.4, "rev-vdW-DF2": -0.17, "RPBE": 0.25}, "agreement": "The slab's 3 methods with dispersion agree on the sign, and span 0.23 eV, or 82% of r²SCAN+rVV10's value. RPBE, without dispersion, has the opposite sign to r²SCAN+rVV10.", "zero_point_term_to_add_eV": {"r²SCAN+rVV10": 0.0}}, {"quantity": "reverse barrier", "definition": "The energy of the saddle less that of the path's end.", "eV": {"r²SCAN+rVV10": 2.19, "HSE06-D3(BJ)": 2.23, "rev-vdW-DF2": 2.1, "RPBE": 2.16}, "agreement": "The slab's 3 methods with dispersion span 0.13 eV, or 6% of r²SCAN+rVV10's value.", "zero_point_term_to_add_eV": {"r²SCAN+rVV10": -0.13}}, {"quantity": "adsorption energy", "definition": "The energy of the adsorbed complex less that of the reactants apart. It's negative where the gas binds, before it reacts. Only places near the reacting sites were searched.", "eV": {"r²SCAN+rVV10": -1.29, "HSE06-D3(BJ)": -1.41, "rev-vdW-DF2": -1.13, "RPBE": -0.71}, "agreement": "The slab's 3 methods with dispersion agree on the sign, and span 0.28 eV, or 22% of r²SCAN+rVV10's value. RPBE, without dispersion, has the same sign as r²SCAN+rVV10.", "zero_point_term_to_add_eV": {"r²SCAN+rVV10": 0.09}}, {"quantity": "reaction energy", "definition": "The energy of the path's end less that of the reactants apart. It's negative where the step releases energy. The product is the minimum in which this path ends, and may not be the lowest.", "eV": {"r²SCAN+rVV10": -2.47, "HSE06-D3(BJ)": -2.63, "rev-vdW-DF2": -2.28, "RPBE": -1.91}, "agreement": "The slab's 3 methods with dispersion agree on the sign, and span 0.35 eV, or 14% of r²SCAN+rVV10's value. RPBE, without dispersion, has the same sign as r²SCAN+rVV10.", "zero_point_term_to_add_eV": {"r²SCAN+rVV10": 0.13}}, {"quantity": "reaction energy to the lowest product found", "definition": "The same equation's energy, to the lowest product of a separate search over sites and conformers, which a learned potential proposed and DFT relaxed. No path to that product was calculated. This case's series take this value. Its route or site, before it relaxed: PH₂ goes to the Si atom and H to the C atom. In it Si11 is bonded to C12, P145, Si23 and Si27; C12 is bonded to H146, Si24, Si28 and Si11; P145 is bonded to H148, H147 and Si11; H146 is bonded to C12.", "eV": {"r²SCAN+rVV10": -2.53, "HSE06-D3(BJ)": -2.67, "rev-vdW-DF2": -2.31, "RPBE": -1.95}, "agreement": "The slab's 3 methods with dispersion agree on the sign, and span 0.36 eV, or 14% of r²SCAN+rVV10's value. RPBE, without dispersion, has the same sign as r²SCAN+rVV10."}], "rate_constants": {"about": "log₁₀ of rates in s⁻¹ over one saddle at one site, by harmonic transition-state theory. Each takes its method's energies, and r²SCAN+rVV10's quantum vibrations of the atoms that the zero-point terms cover, with those under 50 cm⁻¹ raised to that. The spread is that of the methods with dispersion. It isn't the whole error, since tunnelling, other paths, anharmonic motion and the other atoms' entropy are left out. None is given where a barrier is too low for the theory, or from a molecule that the method binds by under 3kT. They haven't been checked against measurements, and aren't rates of growth or etching.", "tables": [{"of": "From the gas over the saddle. It's for a free site and an ideal gas at 1 Torr, and holds while adsorbed molecules mostly desorb again. None is given where they would mostly fill the site.", "rates": [{"celsius": 400, "log10_per_second": {"r²SCAN+rVV10": 4.2, "HSE06-D3(BJ)": null, "rev-vdW-DF2": 3.4, "RPBE": 0.2}}, {"celsius": 600, "log10_per_second": {"r²SCAN+rVV10": 3.9, "HSE06-D3(BJ)": 4.6, "rev-vdW-DF2": 3.2, "RPBE": 0.8}, "spread_in_decades": 1.4}, {"celsius": 800, "log10_per_second": {"r²SCAN+rVV10": 3.7, "HSE06-D3(BJ)": 4.3, "rev-vdW-DF2": 3.2, "RPBE": 1.2}, "spread_in_decades": 1.1}, {"celsius": 1000, "log10_per_second": {"r²SCAN+rVV10": 3.6, "HSE06-D3(BJ)": 4.1, "rev-vdW-DF2": 3.2, "RPBE": 1.5}, "spread_in_decades": 0.9}]}, {"of": "From the adsorbed complex over the saddle. The molecule can desorb instead, so this doesn't rank gases by how readily they react. ", "rates": [{"celsius": 400, "log10_per_second": {"r²SCAN+rVV10": 5.6, "HSE06-D3(BJ)": 5.5, "rev-vdW-DF2": 5.9, "RPBE": 6.0}, "spread_in_decades": 0.4}, {"celsius": 600, "log10_per_second": {"r²SCAN+rVV10": 7.2, "HSE06-D3(BJ)": 7.1, "rev-vdW-DF2": 7.5, "RPBE": 7.5}, "spread_in_decades": 0.4}, {"celsius": 800, "log10_per_second": {"r²SCAN+rVV10": 8.2, "HSE06-D3(BJ)": 8.2, "rev-vdW-DF2": 8.5, "RPBE": 8.5}, "spread_in_decades": 0.3}, {"celsius": 1000, "log10_per_second": {"r²SCAN+rVV10": 8.9, "HSE06-D3(BJ)": 8.9, "rev-vdW-DF2": 9.1, "RPBE": 9.1}, "spread_in_decades": 0.2}]}, {"of": "Backwards from the path's end over the saddle.", "rates": [{"celsius": 400, "log10_per_second": {"r²SCAN+rVV10": -2.5, "HSE06-D3(BJ)": -2.9, "rev-vdW-DF2": -1.9, "RPBE": -2.3}, "spread_in_decades": 1.0}, {"celsius": 600, "log10_per_second": {"r²SCAN+rVV10": 1.1, "HSE06-D3(BJ)": 0.8, "rev-vdW-DF2": 1.6, "RPBE": 1.2}, "spread_in_decades": 0.8}, {"celsius": 800, "log10_per_second": {"r²SCAN+rVV10": 3.4, "HSE06-D3(BJ)": 3.1, "rev-vdW-DF2": 3.8, "RPBE": 3.5}, "spread_in_decades": 0.7}, {"celsius": 1000, "log10_per_second": {"r²SCAN+rVV10": 4.9, "HSE06-D3(BJ)": 4.7, "rev-vdW-DF2": 5.3, "RPBE": 5.0}, "spread_in_decades": 0.6}]}]}, "notes": ["HSE06-D3(BJ)'s values are less sure, since the program warned of the surface before the step, the saddle, the path's end and the adsorbed complex (dispersion reference change)."], "states": {"about": "All of these are r²SCAN+rVV10's, unless a key names another method. An atom's number is its place in the cell, and a bonded neighbour is any atom within about 1.3 times the sum of the covalent radii, which at a saddle can be a mere contact. Energies count from the surface before the step, with any arriving gas far away. An imaginary wavenumber is from DFT's curvature along a direction that the optimiser's model gave, so its size is a lower limit. Stiff vibrations are the harmonic ones above 1300 cm⁻¹, of the atoms around the reacting bonds alone. Bader's charges are left out where their basins were doubtful, and on a slab with covalent bonds between like atoms, where their signs can mislead. Löwdin's are on another scale, and are too positive by the electrons that their orbitals miss, as their mean shows. A slab's gap and edges are those of the whole thin slab at its k-points, surface states and underside included, so they aren't the material's own. Those points omit Γ, so they can overstate even the slab's gap, and serve only to compare states. Where a molecule has no bound empty level, its LUMO is a state of its box. The dipole is the whole cell's, and is positive where its positive end is on top.", "in_order": [{"state": "the surface before the step", "is": "a minimum", "bonded_neighbours_Å": {"Si11": "C12 1.80, Si27 2.35, Si23 2.35", "C12": "Si11 1.80, Si24 1.87, Si28 1.87"}, "loewdin_charges_e": {"Si11": 0.49, "C12": -0.85, "mean of all atoms": 0.04}, "gap_eV": {"r²SCAN+rVV10": 0.55, "HSE06-D3(BJ)": 0.94}, "band_edges_from_the_vacuum_eV": {"r²SCAN+rVV10": {"highest_filled": -5.27, "lowest_empty": -4.72}, "HSE06-D3(BJ)": {"highest_filled": -5.44, "lowest_empty": -4.5}}, "dipole_e_Å": -0.26}, {"state": "the arriving gas", "is": "a molecule of PH₃", "lengths_Å": {"P145–H146": 1.42}, "stiff_vibrations_per_cm": [2395, 2403, 2405], "bonded_neighbours_Å": {"P145": "H146 1.42, H147 1.42, H148 1.42", "H146": "P145 1.42"}, "loewdin_charges_e": {"P145": 0.06, "H146": 0.04, "mean of all atoms": 0.05}, "homo_lumo_gap_eV": {"r²SCAN+rVV10": 6.77, "HSE06-D3(BJ)": 6.92}}, {"state": "the adsorbed complex", "is": "a minimum off the path, the lowest that was found with the gas whole, which may lie at another site", "energy_eV": -1.29, "lengths_Å": {"P145–H146": 1.41, "P145–Si6": 2.29, "P145–Si18": 3.65}, "stiff_vibrations_per_cm": [2383, 2457, 2471], "bonded_neighbours_Å": {"Si6": "P145 2.29, Si22 2.36, Si18 2.37, Si5 2.43", "Si18": "Si33 2.34, Si6 2.37, Si34 2.38, Si2 2.39", "P145": "H148 1.41, H147 1.41, H146 1.41, Si6 2.29", "H146": "P145 1.41"}, "loewdin_charges_e": {"Si6": 0.1, "Si18": 0.04, "P145": 0.47, "H146": 0.07, "mean of all atoms": 0.04}, "gap_eV": {"r²SCAN+rVV10": 0.57, "HSE06-D3(BJ)": 0.96}, "dipole_e_Å": 0.27, "other_bonds_since_the_reactants": "Si6–P145 formed"}, {"state": "the path's start", "is": "a minimum", "energy_eV": -1.0, "lengths_Å": {"P145–Si11": 2.31, "H146–C12": 3.76, "P145–H146": 1.41}}, {"state": "the saddle", "is": "a saddle", "energy_eV": -0.28, "lengths_Å": {"P145–Si11": 2.29, "H146–C12": 1.81, "P145–H146": 1.52}, "angles_deg": {"H146–P145–Si11": 78, "P145–H146–C12": 114}, "imaginary_wavenumber_per_cm": 1088, "stiff_vibrations_per_cm": [1784, 2322, 2447], "bonded_neighbours_Å": {"Si11": "C12 1.93, P145 2.29, Si23 2.38, Si27 2.38", "C12": "Si24 1.87, Si28 1.87, Si11 1.93", "P145": "H147 1.41, H148 1.42, H146 1.52, Si11 2.29", "H146": "P145 1.52"}, "loewdin_charges_e": {"Si11": 0.4, "C12": -0.9, "P145": 0.28, "H146": 0.13, "mean of all atoms": 0.04}, "gap_eV": {"r²SCAN+rVV10": 0.59, "HSE06-D3(BJ)": 0.96}, "dipole_e_Å": 0.13}, {"state": "the path's end", "is": "a minimum", "energy_eV": -2.47, "lengths_Å": {"P145–Si11": 2.27, "H146–C12": 1.1, "P145–H146": 3.05}, "stiff_vibrations_per_cm": [2346, 2378, 3013], "bonded_neighbours_Å": {"Si11": "C12 1.99, P145 2.27, Si23 2.38, Si27 2.39", "C12": "H146 1.10, Si28 1.94, Si24 1.95, Si11 1.99", "P145": "H148 1.42, H147 1.43, Si11 2.27", "H146": "C12 1.10"}, "loewdin_charges_e": {"Si11": 0.41, "C12": -0.81, "P145": -0.03, "H146": 0.22, "mean of all atoms": 0.04}, "gap_eV": {"r²SCAN+rVV10": 0.61, "HSE06-D3(BJ)": 0.99}, "dipole_e_Å": -0.24}]}, "structures": {"about": "Positions in Å of the reacting groups and the atoms that hold them, with the vacuum along +z. The slab is periodic in its plane, so two bonded atoms may be printed a cell apart. The minima and saddles are r²SCAN+rVV10's.", "the path's start": "Si11 8.87 7.69 14.56; C12 10.72 7.69 14.42; Si23 7.87 5.68 13.77; Si24 11.36 6.07 13.79; Si27 7.87 9.70 13.77; Si28 11.36 9.30 13.79; P145 8.48 7.69 16.84; H146 8.97 6.57 17.55; H147 9.02 8.77 17.56; H148 7.13 7.72 17.24", "the saddle": "Si11 8.82 7.67 14.63; C12 10.74 7.69 14.46; Si23 7.86 5.68 13.77; Si24 11.36 6.07 13.76; Si27 7.86 9.68 13.79; Si28 11.37 9.31 13.77; P145 9.32 7.57 16.87; H146 10.68 7.32 16.23; H147 9.47 8.91 17.29; H148 8.57 7.02 17.94", "the path's end": "Si11 8.78 7.68 14.84; C12 10.75 7.69 14.59; Si23 7.87 5.74 13.78; Si24 11.32 6.04 13.73; Si27 7.87 9.63 13.79; Si28 11.32 9.34 13.73; P145 8.49 7.52 17.08; H146 11.16 7.69 15.61; H147 8.57 8.93 17.29; H148 7.07 7.53 16.97"}, "notes_on_the_results": {"doubts": ["In the adsorbed complex the molecule is bonded to Si6, outside the named site. So a value that counts from or to that complex isn't this site's own.", "The program warned of the lowest product in HSE06-D3(BJ) (dispersion reference change)."]}, "run_times": ["relaxations with the learned potential PET-MAD and D3(BJ) (144 atoms): 65 s on 8 vCPUs (AMD EPYC).", "r²SCAN+rVV10 relaxation in our DFT code, with the learned potential PET-MAD choosing the steps, 12 runs (144 to 148 atoms): 91 to 261 s each on 16 vCPUs (AMD EPYC, Intel Xeon).", "r²SCAN+rVV10 single point in our DFT code, with a search for lower electronic states, 15 runs (144 to 148 atoms): 152 to 343 s each on 16 vCPUs (AMD EPYC, AMD EPYC 9755, Intel Xeon).", "search for the step's paths with the learned potential PET-MAD and D3(BJ), 3 runs (148 to 162 atoms): 1,174 to 1,697 s each on 16 vCPUs (AMD EPYC, Intel Xeon).", "r²SCAN+rVV10 relaxation of a molecule in our DFT code, with the learned potential PET-MAD choosing the steps, 2 runs (4 atoms): 12 to 22 s each on 8 vCPUs (AMD EPYC).", "r²SCAN+rVV10 single point of a molecule in our DFT code, with a search for lower electronic states (4 atoms): 16 s on 8 vCPUs (AMD EPYC).", "r²SCAN+rVV10 search for saddles and their ends in our DFT code, with the learned potential PET-MAD choosing the steps (148 atoms): 2,057 s on 16 vCPUs (AMD EPYC).", "search for the lowest product with the learned potential PET-MAD and D3(BJ) (148 atoms): 329 s on 16 vCPUs (AMD EPYC).", "rev-vdW-DF2 single point in our DFT code, with a search for lower electronic states, 2 runs (144 to 148 atoms): 102 to 104 s each on 16 vCPUs (AMD EPYC).", "RPBE single point in our DFT code, with a search for lower electronic states, 2 runs (144 to 148 atoms): 49 to 79 s each on 16 vCPUs (AMD EPYC).", "HSE06-D3(BJ) single point in our DFT code, with a search for lower electronic states (148 atoms): 23 s on one H100.", "rev-vdW-DF2 single point of a molecule in our DFT code, with a search for lower electronic states (4 atoms): 9 s on 8 vCPUs (AMD EPYC).", "RPBE single point of a molecule in our DFT code, with a search for lower electronic states (4 atoms): 6 s on 8 vCPUs (AMD EPYC).", "HSE06-D3(BJ) single point of a molecule in our DFT code, with a search for lower electronic states (4 atoms): 10 s on 8 vCPUs (AMD EPYC).", "HSE06-D3(BJ) single point in our DFT code, with a search for lower electronic states (144 atoms): 20 s on one H200.", "rev-vdW-DF2 single points on 3 structures in our DFT code, with a search for lower electronic states (148 atoms): 302 s on 16 vCPUs (AMD EPYC).", "RPBE single points on 3 structures in our DFT code, with a search for lower electronic states (148 atoms): 154 s on 16 vCPUs (AMD EPYC).", "HSE06-D3(BJ) single points on 3 structures in our DFT code, with a search for lower electronic states (148 atoms): 60 s on one H200.", "r²SCAN+rVV10 force constants by finite differences in our DFT code, 4 runs (144 to 148 atoms): 533 to 1,471 s each on 16 vCPUs (AMD EPYC, Intel Xeon).", "r²SCAN+rVV10 force constants by finite differences in our DFT code (4 atoms): 36 s on 8 vCPUs (AMD EPYC)."]}